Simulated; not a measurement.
{"formula": "Ba2SrFe2O6", "space_group": "I4/mmm", "property": "band gap", "method": {"name": "HSE06, without phonons or spin–orbit coupling", "program": "dft", "known_error": "In our tests on 44 magnetic insulators of 3d metals, HSE06 missed the measured gap, mostly an edge of absorption, by 0.7 eV on average, and was usually too wide."}, "notes": ["Whether the gap is direct is judged in the zone of the magnetic cell, which is twice as large as the crystal's primitive cell and folds its bands.", "Excitations within a partly filled d shell can absorb light far below this gap.", "The remaining notes are on the crystal's structure and ground state.", "r²SCAN+U can choose the wrong magnetic order, or give one to a crystal that really has none."], "structure": {"cell": {"a": 3.971, "c": 20.779}, "sites": [["Ba", "4e", 0, 0, 0.1789], ["Sr", "2a", 0, 0, 0], ["Fe", "4e", 0, 0, 0.4026], ["O", "4e", 0, 0, 0.3109], ["O", "8g", 0, 0.5, 0.0803]], "relaxed_in": "r²SCAN+U (U = 2.5 eV on Fe)", "starting_structure": "a calculated one from the Open Quantum Materials Database"}, "values": {"band_gap_eV": 3.33, "gap_type": "indirect", "least_direct_gap_eV": 3.5, "sizes_of_the_largest_moments_within_atomic_spheres_μB": {"Fe": 3.8, "O": 0.2}}, "ground_state": {"method": "r²SCAN+U", "program": "dft", "energy_above_hull_meV_per_atom": 0, "band_gap_eV": 2.35, "magnetic_order": "antiferromagnetic"}, "run_times": {"this_property": ["HSE06 single point with band energies (22 atoms, 20 k-points, bands at 5 k-points, spin-polarised): 47 s on 16 vCPUs (AMD EPYC)."]}}